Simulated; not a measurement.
{"pair": "Si–Zr", "atomic_numbers": [14, 40], "series": ["Short-range repulsion between Si and another atom", "Short-range repulsion between Zr and another atom"], "about": "The energy of two neutral atoms as they're pushed together, over that of the separate atoms in the same method. It sets how an ion scatters and slows in plasma etching, sputtering and implantation. Each value is that of the lowest electronic state found with the nuclei at rest. A real collision can be too fast to stay in that state, and can eject electrons, and in a solid the neighbours change the last few eV.", "method": "All-electron calculations in PySCF, spin-unrestricted, with scalar relativity (spin-free X2C), Gaussian nuclei, density fitting and no spin–orbit coupling. The basis is Dyall's uncontracted all-electron triple-zeta one, to which we added even-tempered diffuse functions, and d and f functions in its gaps. It has no counterpoise correction. Of the functionals, r²SCAN is the main one, and only ωB97M-V has a term for dispersion.", "search": "At each distance r²SCAN searched the spins and the numbers of filled σ, π, δ and φ orbitals, in the like double-zeta basis, with real orbitals and the symmetry C2v. It moved one electron at a time, tried the neighbouring distances' configurations and orbitals, and tried opposite spins on the two atoms. The other methods ranked up to twelve of its configurations within 2 eV of its lowest, in that basis. Its own lowest few and each of theirs were then run in the triple-zeta basis, where each method gives its lowest. They all start from r²SCAN's orbitals, so they can miss a state that it puts higher or lacks, as where Hartree–Fock would part the two spins further, or slide into another of the same symmetry. No solution's stability was tested, so one may be a saddle point, and too high. For each free atom, up to eight within 2 eV were run in every method. A d-block atom was also run from every high-spin filling of its s and d orbitals, and of their hybrids. Under about 100 eV, Hartree–Fock then made a like search of its own for the pair, and gives the lower of its two results. MP2 and CCSD(T) weren't run on that search's states.", "correlated_methods": "CCSD(T) is unrestricted MP2 in the triple-zeta basis, plus the difference between CCSD(T) and MP2 in the double-zeta one, without its highest empty orbitals. For the pair it's the lowest over the configurations that are lowest in r²SCAN, ωB97M-V or MP2. A run with an amplitude over 0.6 has broken down, and isn't counted, for the pair or for an atom. CCSD(T) also needs the same Hartree–Fock determinant in both bases. So under 100 eV it isn't given where a jump in the difference between their MP2 correlation energies suggests otherwise, as at about 0.2% of points. MP2 and CCSD(T) correlate the outer 34 of the 54 electrons, and are given only at distances where a gap still lies between those and the rest. In MP2 tests of four heavy pairs that freeze shallow shells, that raised the repulsion by up to 4% at 20 to 110 eV, and by up to 16% at a few eV.", "formulas": "ZBL, Kr–C and Molière aren't calculations of this pair. They're the general screened Coulomb formulas that simulators of sputtering and implantation use, with the last two on Firsov's screening length, as in SDTrimSP's manual (Mutzke et al., report IPP 2019-02).", "numerical_checks": "A sample of 89 pairs was searched again, about twice as widely. Atoms with open d shells are the hardest to search, and there is one such atom in 39 of those pairs, and two in 14. Of the sample's 1845 distances, the second search was over 0.05 eV lower at 5 (at worst by 0.08 eV, for Mg–La at 2.2 Å, or 4% of its energy of 2.11 eV), and the first at 4 (at worst by 0.12 eV, for Br–Zr at 2 Å, or 7.1% of its energy of -1.67 eV). At 24 test geometries of 12 pairs, a much finer grid, exact integrals on the same density, and dropping fewer nearly dependent functions each moved r²SCAN's repulsion by at most 0.004 eV, and at most 0.7%.", "lab_check": "This sort of pair hasn't been checked against measurements, which we have only for pairs of noble gases. Pairs of noble gases missed our check against 26 curves of 14 pairs, which were fitted to the scattering of fast beams between 1954 and 1974, and mostly come from one review (Leonas, Sov. Phys. Usp. 15, 266 (1973)). At the middles of those curves, from 0.4 to 78 eV, r²SCAN's closest approach is off by a mean 5.4% (the mark was 5%, the signed mean is +3.7% and the worst 13%), CCSD(T)'s by 5.4% and the ZBL formula's by 9.7%. In its changes between pairs, of a mean 0.61 Å, r²SCAN is off by 21% (the mark was a third), with the right sign in 219 of the 222 over 0.1 Å.", "doubts": ["CCSD(T) puts the free Zr atom's configuration that is lowest in r²SCAN 0.7 eV over another. So the two methods' curves end in unlike atoms, and r²SCAN's last few eV are less sure, as are the formulas' errors against them."], "free_atoms_in_r²SCAN": {"Si": {"spin": 2, "highest_filled_level_eV": -4.9}, "Zr": {"spin": 4, "highest_filled_level_eV": -3.19, "spin_in_other_methods": {"LDA": 2, "ωB97M-V": 2, "Hartree–Fock": 2, "MP2": 2, "CCSD(T)": 2}}}, "energies_eV": [{"distance_Å": 0.2, "r²SCAN": 10367.8, "LDA": 10347.7, "PBE0": 10364.4, "ωB97M-V": 10369.0, "Hartree–Fock": 10384.9, "ZBL": 10171.6, "Kr–C": 10104.0, "Molière": 9803.0}, {"distance_Å": 0.25, "r²SCAN": 6365.9, "LDA": 6350.3, "PBE0": 6363.1, "ωB97M-V": 6366.9, "Hartree–Fock": 6377.8, "MP2": 6368.6, "CCSD(T)": 6370.8, "ZBL": 6291.2, "Kr–C": 6310.8, "Molière": 6248.7}, {"distance_Å": 0.3, "r²SCAN": 4147.5, "LDA": 4134.3, "PBE0": 4145.3, "ωB97M-V": 4148.4, "Hartree–Fock": 4157.4, "MP2": 4149.0, "CCSD(T)": 4151.0, "ZBL": 4117.2, "Kr–C": 4170.6, "Molière": 4253.0}, {"distance_Å": 0.35, "r²SCAN": 2855.5, "LDA": 2843.7, "PBE0": 2853.7, "ωB97M-V": 2856.4, "Hartree–Fock": 2865.1, "MP2": 2856.8, "CCSD(T)": 2858.7, "ZBL": 2809.7, "Kr–C": 2868.6, "Molière": 3030.4}, {"distance_Å": 0.4, "r²SCAN": 2057.2, "LDA": 2046.4, "PBE0": 2055.7, "ωB97M-V": 2058.1, "Hartree–Fock": 2067.6, "MP2": 2058.7, "CCSD(T)": 2060.7, "ZBL": 1981.1, "Kr–C": 2033.6, "Molière": 2231.1}, {"distance_Å": 0.45, "r²SCAN": 1514.2, "LDA": 1504.6, "PBE0": 1513.0, "ωB97M-V": 1514.9, "Hartree–Fock": 1524.4, "MP2": 1514.8, "CCSD(T)": 1516.9, "ZBL": 1434.3, "Kr–C": 1476.9, "Molière": 1682.4}, {"distance_Å": 0.5, "r²SCAN": 1110.6, "LDA": 1103.2, "PBE0": 1109.5, "ωB97M-V": 1111.1, "Hartree–Fock": 1116.9, "MP2": 1110.2, "CCSD(T)": 1111.5, "ZBL": 1061.1, "Kr–C": 1094.2, "Molière": 1291.4}, {"distance_Å": 0.6, "r²SCAN": 622.5, "LDA": 617.0, "PBE0": 621.8, "ωB97M-V": 622.9, "Hartree–Fock": 627.4, "MP2": 621.7, "CCSD(T)": 622.9, "ZBL": 611.4, "Kr–C": 630.3, "Molière": 790.2}, {"distance_Å": 0.7, "r²SCAN": 380.5, "LDA": 376.0, "PBE0": 380.0, "ωB97M-V": 380.9, "Hartree–Fock": 385.2, "MP2": 380.1, "CCSD(T)": 381.1, "ZBL": 371.0, "Kr–C": 381.9, "Molière": 500.3}, {"distance_Å": 0.8, "r²SCAN": 248.7, "LDA": 244.7, "PBE0": 248.3, "ωB97M-V": 248.9, "Hartree–Fock": 253.6, "MP2": 248.6, "CCSD(T)": 249.5, "ZBL": 234.0, "Kr–C": 240.5, "Molière": 324.2}, {"distance_Å": 0.9, "r²SCAN": 166.9, "LDA": 163.3, "PBE0": 166.5, "ωB97M-V": 167.2, "Hartree–Fock": 171.9, "MP2": 166.7, "CCSD(T)": 167.6, "ZBL": 152.1, "Kr–C": 156.1, "Molière": 213.7}, {"distance_Å": 1.0, "r²SCAN": 109.8, "LDA": 106.6, "PBE0": 109.4, "ωB97M-V": 109.9, "Hartree–Fock": 114.5, "MP2": 109.7, "CCSD(T)": 110.5, "ZBL": 101.2, "Kr–C": 103.6, "Molière": 142.6}, {"distance_Å": 1.1, "r²SCAN": 71.33, "LDA": 68.45, "PBE0": 70.91, "ωB97M-V": 71.35, "Hartree–Fock": 75.5, "MP2": 71.11, "CCSD(T)": 71.98, "ZBL": 68.77, "Kr–C": 70.03, "Molière": 96.18}, {"distance_Å": 1.2, "r²SCAN": 45.86, "LDA": 43.51, "PBE0": 45.62, "ωB97M-V": 46.01, "Hartree–Fock": 49.49, "MP2": 45.82, "CCSD(T)": 46.56, "ZBL": 47.55, "Kr–C": 48.0, "Molière": 65.41}, {"distance_Å": 1.3, "r²SCAN": 29.06, "LDA": 27.04, "PBE0": 28.9, "ωB97M-V": 29.26, "Hartree–Fock": 32.49, "MP2": 29.11, "CCSD(T)": 29.79, "ZBL": 33.41, "Kr–C": 33.27, "Molière": 44.79}, {"distance_Å": 1.4, "r²SCAN": 18.24, "LDA": 16.35, "PBE0": 18.14, "ωB97M-V": 18.31, "Hartree–Fock": 21.58, "MP2": 18.13, "CCSD(T)": 18.84, "ZBL": 23.81, "Kr–C": 23.26, "Molière": 30.86}, {"distance_Å": 1.5, "r²SCAN": 11.21, "LDA": 9.305, "PBE0": 11.05, "ωB97M-V": 11.08, "Hartree–Fock": 14.22, "MP2": 10.92, "CCSD(T)": 11.56, "ZBL": 17.2, "Kr–C": 16.38, "Molière": 21.37}, {"distance_Å": 1.6, "r²SCAN": 6.41, "LDA": 4.734, "PBE0": 6.177, "ωB97M-V": 6.419, "Hartree–Fock": 9.089, "MP2": 6.139, "CCSD(T)": 6.754, "ZBL": 12.58, "Kr–C": 11.61, "Molière": 14.86}, {"distance_Å": 1.8, "r²SCAN": 0.682, "LDA": -0.877, "PBE0": 0.463, "ωB97M-V": 0.818, "Hartree–Fock": 3.34, "MP2": 0.452, "CCSD(T)": 0.969, "ZBL": 6.96, "Kr–C": 5.909, "Molière": 7.272}, {"distance_Å": 2.0, "r²SCAN": -1.78, "LDA": -3.253, "PBE0": -1.966, "ωB97M-V": -1.518, "Hartree–Fock": 0.807, "MP2": -1.595, "CCSD(T)": -1.511, "ZBL": 4.001, "Kr–C": 3.052, "Molière": 3.602}, {"distance_Å": 2.2, "r²SCAN": -2.556, "LDA": -3.972, "PBE0": -2.676, "ωB97M-V": -2.186, "Hartree–Fock": -0.379, "MP2": -3.059, "CCSD(T)": -2.433, "ZBL": 2.375, "Kr–C": 1.594, "Molière": 1.803}], "closest_approach": {"about": "The turning point of a head-on collision with that energy in the centre-of-mass frame, by interpolating each method's energies.", "values": [{"energy_eV": 1, "distance_Å": {"r²SCAN": 1.783, "LDA": 1.713, "PBE0": 1.772, "ωB97M-V": 1.79, "Hartree–Fock": 1.979, "MP2": 1.769, "CCSD(T)": 1.798, "ZBL": 2.554, "Kr–C": 2.345, "Molière": 2.372}, "formulas'_errors_in_%_of_r²SCAN's_distance": {"ZBL": 43.3, "Kr–C": 31.5, "Molière": 33.1}, "of_the_methods_but_Hartree–Fock": {"spread_in_%_of_r²SCAN's_distance": 4.8, "against_ZBL": "all stop the atoms closer together"}}, {"energy_eV": 3, "distance_Å": {"r²SCAN": 1.699, "LDA": 1.648, "PBE0": 1.691, "ωB97M-V": 1.701, "Hartree–Fock": 1.819, "MP2": 1.688, "CCSD(T)": 1.71, "ZBL": 2.109, "Kr–C": 2.005, "Molière": 2.053}, "formulas'_errors_in_%_of_r²SCAN's_distance": {"ZBL": 24.1, "Kr–C": 18.0, "Molière": 20.8}, "of_the_methods_but_Hartree–Fock": {"spread_in_%_of_r²SCAN's_distance": 3.7, "against_ZBL": "all stop the atoms closer together"}}, {"energy_eV": 10, "distance_Å": {"r²SCAN": 1.522, "LDA": 1.488, "PBE0": 1.519, "ωB97M-V": 1.52, "Hartree–Fock": 1.579, "MP2": 1.517, "CCSD(T)": 1.528, "ZBL": 1.676, "Kr–C": 1.644, "Molière": 1.71}, "formulas'_errors_in_%_of_r²SCAN's_distance": {"ZBL": 10.1, "Kr–C": 8.0, "Molière": 12.4}, "of_the_methods_but_Hartree–Fock": {"spread_in_%_of_r²SCAN's_distance": 2.7, "against_ZBL": "all stop the atoms closer together"}}, {"energy_eV": 30, "distance_Å": {"r²SCAN": 1.293, "LDA": 1.279, "PBE0": 1.292, "ωB97M-V": 1.295, "Hartree–Fock": 1.319, "MP2": 1.293, "CCSD(T)": 1.298, "ZBL": 1.331, "Kr–C": 1.329, "Molière": 1.408}, "formulas'_errors_in_%_of_r²SCAN's_distance": {"ZBL": 3.0, "Kr–C": 2.8, "Molière": 8.9}, "of_the_methods_but_Hartree–Fock": {"spread_in_%_of_r²SCAN's_distance": 1.5, "against_ZBL": "all stop the atoms closer together"}}, {"energy_eV": 100, "distance_Å": {"r²SCAN": 1.022, "LDA": 1.015, "PBE0": 1.021, "ωB97M-V": 1.022, "Hartree–Fock": 1.033, "MP2": 1.022, "CCSD(T)": 1.024, "ZBL": 1.003, "Kr–C": 1.009, "Molière": 1.09}, "formulas'_errors_in_%_of_r²SCAN's_distance": {"ZBL": -1.8, "Kr–C": -1.3, "Molière": 6.7}, "of_the_methods_but_Hartree–Fock": {"spread_in_%_of_r²SCAN's_distance": 0.9, "against_ZBL": "all stop the atoms farther apart"}}, {"energy_eV": 300, "distance_Å": {"r²SCAN": 0.755, "LDA": 0.751, "PBE0": 0.754, "ωB97M-V": 0.755, "Hartree–Fock": 0.759, "MP2": 0.755, "CCSD(T)": 0.755, "ZBL": 0.745, "Kr–C": 0.751, "Molière": 0.818}, "formulas'_errors_in_%_of_r²SCAN's_distance": {"ZBL": -1.3, "Kr–C": -0.4, "Molière": 8.4}, "of_the_methods_but_Hartree–Fock": {"spread_in_%_of_r²SCAN's_distance": 0.5, "against_ZBL": "all stop the atoms farther apart"}}, {"energy_eV": 1000, "distance_Å": {"r²SCAN": 0.517, "LDA": 0.516, "PBE0": 0.517, "ωB97M-V": 0.517, "Hartree–Fock": 0.518, "MP2": 0.517, "CCSD(T)": 0.517, "ZBL": 0.51, "Kr–C": 0.516, "Molière": 0.551}, "formulas'_errors_in_%_of_r²SCAN's_distance": {"ZBL": -1.4, "Kr–C": -0.3, "Molière": 6.5}, "of_the_methods_but_Hartree–Fock": {"spread_in_%_of_r²SCAN's_distance": 0.2, "against_ZBL": "all stop the atoms farther apart"}}, {"energy_eV": 3000, "distance_Å": {"r²SCAN": 0.343, "LDA": 0.3424, "PBE0": 0.3429, "ωB97M-V": 0.343, "Hartree–Fock": 0.3434, "MP2": 0.343, "CCSD(T)": 0.3431, "ZBL": 0.3411, "Kr–C": 0.3438, "Molière": 0.3516}, "formulas'_errors_in_%_of_r²SCAN's_distance": {"ZBL": -0.6, "Kr–C": 0.2, "Molière": 2.5}, "of_the_methods_but_Hartree–Fock": {"spread_in_%_of_r²SCAN's_distance": 0.2, "against_ZBL": "all stop the atoms farther apart"}}]}, "momentum_transfer_cross_section": {"about": "The classical scattering integral of 1 − cos θ over the impact area, at that energy in the centre-of-mass frame, by our own quadrature. A calculated curve counts only where it's positive, so the pair's attraction is left out. The nuclear stopping is the energy that the moving atom loses to one at rest, integrated over the impact area, and so is that area times half its loss in a head-on collision. It's for the elements' mean masses, and leaves out electronic stopping.", "values": [{"energy_eV": 100, "area_Å²": {"r²SCAN": 3.86, "LDA": 3.8, "PBE0": 3.85, "ωB97M-V": 3.86, "Hartree–Fock": 3.94, "MP2": 3.86, "CCSD(T)": 3.88, "ZBL": 3.77, "Kr–C": 3.81, "Molière": 4.39}, "formulas'_errors_in_%_of_r²SCAN's_area": {"ZBL": -2.3, "Kr–C": -1.3, "Molière": 13.8}, "nuclear_stopping": {"Si on Zr": {"energy_in_the_laboratory_eV": 131, "eV_Å²": {"r²SCAN": 182.0, "ZBL": 177.0}}, "Zr on Si": {"energy_in_the_laboratory_eV": 425, "eV_Å²": {"r²SCAN": 590.0, "ZBL": 576.0}}}}, {"energy_eV": 300, "area_Å²": {"r²SCAN": 2.27, "LDA": 2.25, "PBE0": 2.27, "ωB97M-V": 2.27, "Hartree–Fock": 2.3, "MP2": 2.27, "CCSD(T)": 2.27, "ZBL": 2.15, "Kr–C": 2.19, "Molière": 2.59}, "formulas'_errors_in_%_of_r²SCAN's_area": {"ZBL": -5.1, "Kr–C": -3.6, "Molière": 14.1}, "nuclear_stopping": {"Si on Zr": {"energy_in_the_laboratory_eV": 392, "eV_Å²": {"r²SCAN": 320.0, "ZBL": 304.0}}, "Zr on Si": {"energy_in_the_laboratory_eV": 1274, "eV_Å²": {"r²SCAN": 1040.0, "ZBL": 987.0}}}}, {"energy_eV": 1000, "area_Å²": {"r²SCAN": 1.08, "LDA": 1.08, "PBE0": 1.08, "ωB97M-V": 1.08, "Hartree–Fock": 1.09, "MP2": 1.08, "CCSD(T)": 1.08, "ZBL": 1.06, "Kr–C": 1.08, "Molière": 1.26}, "formulas'_errors_in_%_of_r²SCAN's_area": {"ZBL": -2.2, "Kr–C": -0.3, "Molière": 16.8}, "nuclear_stopping": {"Si on Zr": {"energy_in_the_laboratory_eV": 1308, "eV_Å²": {"r²SCAN": 509.0, "ZBL": 497.0}}, "Zr on Si": {"energy_in_the_laboratory_eV": 4248, "eV_Å²": {"r²SCAN": 1650.0, "ZBL": 1620.0}}}}, {"energy_eV": 3000, "area_Å²": {"r²SCAN": 0.512, "LDA": 0.51, "PBE0": 0.512, "ωB97M-V": 0.512, "Hartree–Fock": 0.514, "MP2": 0.512, "CCSD(T)": 0.512, "ZBL": 0.498, "Kr–C": 0.508, "Molière": 0.557}, "formulas'_errors_in_%_of_r²SCAN's_area": {"ZBL": -2.8, "Kr–C": -0.8, "Molière": 8.8}, "nuclear_stopping": {"Si on Zr": {"energy_in_the_laboratory_eV": 3924, "eV_Å²": {"r²SCAN": 723.0, "ZBL": 703.0}}, "Zr on Si": {"energy_in_the_laboratory_eV": 12744, "eV_Å²": {"r²SCAN": 2350.0, "ZBL": 2280.0}}}}]}, "electronic_states": {"about": "In r²SCAN. The screening is the energy as a share of the bare nuclei's repulsion. The spin is the excess of electrons with one spin over those with the other, or 2S. Where S² is well over S(S + 1), the determinant mixes several spin states, and its spin needn't be the true ground state's. Other methods' spins are given where their lowest configuration's differs. A dipole is positive if the second atom's end is. The next configuration's energy is over the lowest's, and is given only where one that was run lies within 1 eV. It has to differ in its numbers of σ, π, δ or φ electrons, or of doubly filled orbitals.", "values": [{"distance_Å": 0.2, "screening": 0.257, "electrons": "22 σ, 24 π, 8 δ", "spin": 0, "S²": 0.0, "highest_filled_level_eV": -2.73, "dipole_D": -0.52, "starts_tried": 9}, {"distance_Å": 0.25, "screening": 0.197, "electrons": "22 σ, 24 π, 8 δ", "spin": 0, "S²": 0.0, "highest_filled_level_eV": -5.93, "dipole_D": -0.61, "starts_tried": 5}, {"distance_Å": 0.3, "screening": 0.154, "electrons": "22 σ, 24 π, 8 δ", "spin": 0, "S²": 0.0, "highest_filled_level_eV": -5.18, "dipole_D": -0.22, "starts_tried": 5}, {"distance_Å": 0.35, "screening": 0.124, "electrons": "22 σ, 24 π, 8 δ", "spin": 0, "S²": 0.0, "highest_filled_level_eV": -4.52, "dipole_D": 0.69, "starts_tried": 5}, {"distance_Å": 0.4, "screening": 0.102, "electrons": "22 σ, 24 π, 8 δ", "spin": 0, "S²": 0.0, "highest_filled_level_eV": -3.96, "dipole_D": 1.63, "starts_tried": 7}, {"distance_Å": 0.45, "screening": 0.0845, "electrons": "22 σ, 24 π, 8 δ", "spin": 0, "S²": 0.0, "highest_filled_level_eV": -3.32, "dipole_D": 2.2, "starts_tried": 11}, {"distance_Å": 0.5, "screening": 0.0689, "electrons": "24 σ, 22 π, 8 δ", "spin": 2, "S²": 2.01, "highest_filled_level_eV": -4.23, "dipole_D": 3.82, "next_configuration_eV": 0.73, "starts_tried": 16}, {"distance_Å": 0.6, "screening": 0.0463, "electrons": "24 σ, 22 π, 8 δ", "spin": 2, "S²": 2.01, "highest_filled_level_eV": -4.39, "dipole_D": 5.21, "starts_tried": 16}, {"distance_Å": 0.7, "screening": 0.033, "electrons": "24 σ, 22 π, 8 δ", "spin": 2, "S²": 2.01, "highest_filled_level_eV": -4.35, "dipole_D": 5.09, "starts_tried": 18}, {"distance_Å": 0.8, "screening": 0.0247, "electrons": "24 σ, 22 π, 8 δ", "spin": 2, "S²": 2.01, "highest_filled_level_eV": -4.36, "dipole_D": 3.98, "starts_tried": 22}, {"distance_Å": 0.9, "screening": 0.0186, "electrons": "24 σ, 24 π, 6 δ", "spin": 2, "S²": 2.02, "highest_filled_level_eV": -3.98, "dipole_D": 3.12, "next_configuration_eV": 0.08, "starts_tried": 21}, {"distance_Å": 1.0, "screening": 0.0136, "electrons": "24 σ, 24 π, 6 δ", "spin": 2, "S²": 2.02, "highest_filled_level_eV": -3.9, "dipole_D": 2.76, "next_configuration_eV": 0.71, "starts_tried": 19}, {"distance_Å": 1.1, "screening": 0.00973, "electrons": "24 σ, 24 π, 6 δ", "spin": 2, "S²": 2.02, "highest_filled_level_eV": -3.11, "dipole_D": 2.8, "next_configuration_eV": 0.55, "starts_tried": 20}, {"distance_Å": 1.2, "screening": 0.00682, "electrons": "25 σ, 24 π, 5 δ", "spin": 2, "S²": 2.01, "highest_filled_level_eV": -3.46, "dipole_D": 2.35, "next_configuration_eV": 0.2, "starts_tried": 52}, {"distance_Å": 1.3, "screening": 0.00469, "electrons": "25 σ, 24 π, 5 δ", "spin": 2, "S²": 2.01, "highest_filled_level_eV": -3.56, "dipole_D": 2.76, "spin_in_other_methods": {"MP2": 0}, "next_configuration_eV": 0.21, "starts_tried": 48}, {"distance_Å": 1.4, "screening": 0.00317, "electrons": "25 σ, 24 π, 5 δ", "spin": 2, "S²": 2.0, "highest_filled_level_eV": -3.47, "dipole_D": 3.0, "spin_in_other_methods": {"LDA": 0, "ωB97M-V": 0, "MP2": 0, "CCSD(T)": 0}, "next_configuration_eV": 0.13, "starts_tried": 49}, {"distance_Å": 1.5, "screening": 0.00209, "electrons": "25 σ, 24 π, 5 δ", "spin": 2, "S²": 2.01, "highest_filled_level_eV": -3.16, "dipole_D": 3.15, "spin_in_other_methods": {"LDA": 0, "PBE0": 0, "ωB97M-V": 0, "MP2": 0, "CCSD(T)": 0}, "next_configuration_eV": 0.05, "starts_tried": 46}, {"distance_Å": 1.6, "screening": 0.00127, "electrons": "26 σ, 24 π, 4 δ", "spin": 2, "S²": 2.01, "highest_filled_level_eV": -3.66, "dipole_D": 1.2, "next_configuration_eV": 0.17, "starts_tried": 43}, {"distance_Å": 1.8, "screening": 0.000152, "electrons": "26 σ, 24 π, 4 δ", "spin": 2, "S²": 2.01, "highest_filled_level_eV": -4.11, "dipole_D": 2.14, "next_configuration_eV": 0.58, "starts_tried": 45}, {"distance_Å": 2.0, "screening": -0.000442, "electrons": "26 σ, 24 π, 4 δ", "spin": 2, "S²": 2.02, "highest_filled_level_eV": -4.2, "dipole_D": 3.12, "next_configuration_eV": 0.55, "starts_tried": 46}, {"distance_Å": 2.2, "screening": -0.000697, "electrons": "26 σ, 24 π, 4 δ", "spin": 0, "S²": 0.73, "highest_filled_level_eV": -4.35, "dipole_D": 3.23, "spin_in_other_methods": {"PBE0": 2, "Hartree–Fock": 4, "MP2": 2, "CCSD(T)": 2}, "next_configuration_eV": 0.02, "starts_tried": 44}]}, "convergence_with_the_basis": [{"distance_Å": 0.35, "r²SCAN_eV": {"double_zeta": 2877.7, "triple_zeta": 2855.5, "quadruple_zeta": 2853.0}, "triple_over_quadruple_in_%": 0.1}, {"distance_Å": 0.8, "r²SCAN_eV": {"double_zeta": 250.4, "triple_zeta": 248.7, "quadruple_zeta": 248.3}, "triple_over_quadruple_in_%": 0.2}, {"distance_Å": 1.3, "r²SCAN_eV": {"double_zeta": 29.26, "triple_zeta": 29.06, "quadruple_zeta": 29.0}, "triple_over_quadruple_in_%": 0.2}, {"distance_Å": 1.6, "r²SCAN_eV": {"double_zeta": 6.474, "triple_zeta": 6.41, "quadruple_zeta": 6.39}, "triple_over_quadruple_in_%": 0.3}], "against_VASP": {"about": "How close VASP's PAW files can come. These are other runs than those above: r²SCAN without spin and with Fermi smearing of 0.3 eV, for the pair and its atoms, so that both codes treat spin and occupations alike. The values are free energies. VASP had its PBE-made files, a cubic box of 11 Å and the stated cutoff. Its error is against PySCF with all electrons, and includes those of its frozen cores, its overlapping spheres, its cutoff and its box, and that of PySCF's basis. The box's reached 3.5% in tests with Cs, at 3 eV. VASP's error is given as a percentage only where the all-electron repulsion is over 3 eV. A null is a run that didn't converge or finish, as VASP's may not where its spheres overlap far.", "values": [{"distance_Å": 0.8, "all_electrons_eV": 248.1, "VASP_eV": {"Si and Zr_sv at 400 eV": 159.3, "Si_sv_GW and Zr_sv_GW at 900 eV": 277.7}, "error_in_%": {"Si and Zr_sv at 400 eV": -35.8, "Si_sv_GW and Zr_sv_GW at 900 eV": 11.9}}, {"distance_Å": 0.9, "all_electrons_eV": 166.0, "VASP_eV": {"Si and Zr_sv at 400 eV": 116.9, "Si_sv_GW and Zr_sv_GW at 900 eV": 176.5}, "error_in_%": {"Si and Zr_sv at 400 eV": -29.6, "Si_sv_GW and Zr_sv_GW at 900 eV": 6.3}}, {"distance_Å": 1.0, "all_electrons_eV": 109.2, "VASP_eV": {"Si and Zr_sv at 400 eV": 84.63, "Si_sv_GW and Zr_sv_GW at 900 eV": 113.0}, "error_in_%": {"Si and Zr_sv at 400 eV": -22.5, "Si_sv_GW and Zr_sv_GW at 900 eV": 3.5}}, {"distance_Å": 1.1, "all_electrons_eV": 70.6, "VASP_eV": {"Si and Zr_sv at 400 eV": 59.09, "Si_sv_GW and Zr_sv_GW at 900 eV": 72.21}, "error_in_%": {"Si and Zr_sv at 400 eV": -16.3, "Si_sv_GW and Zr_sv_GW at 900 eV": 2.3}}, {"distance_Å": 1.2, "all_electrons_eV": 45.07, "VASP_eV": {"Si and Zr_sv at 400 eV": 39.86, "Si_sv_GW and Zr_sv_GW at 900 eV": 45.75}, "error_in_%": {"Si and Zr_sv at 400 eV": -11.5, "Si_sv_GW and Zr_sv_GW at 900 eV": 1.5}}, {"distance_Å": 1.3, "all_electrons_eV": 28.45, "VASP_eV": {"Si and Zr_sv at 400 eV": 26.1, "Si_sv_GW and Zr_sv_GW at 900 eV": 28.72}, "error_in_%": {"Si and Zr_sv at 400 eV": -8.3, "Si_sv_GW and Zr_sv_GW at 900 eV": 0.9}}, {"distance_Å": 1.4, "all_electrons_eV": 17.63, "VASP_eV": {"Si and Zr_sv at 400 eV": 16.57, "Si_sv_GW and Zr_sv_GW at 900 eV": 17.74}, "error_in_%": {"Si and Zr_sv at 400 eV": -6.0, "Si_sv_GW and Zr_sv_GW at 900 eV": 0.6}}, {"distance_Å": 1.5, "all_electrons_eV": 10.47, "VASP_eV": {"Si and Zr_sv at 400 eV": 10.04, "Si_sv_GW and Zr_sv_GW at 900 eV": 10.53}, "error_in_%": {"Si and Zr_sv at 400 eV": -4.2, "Si_sv_GW and Zr_sv_GW at 900 eV": 0.5}}, {"distance_Å": 1.6, "all_electrons_eV": 5.626, "VASP_eV": {"Si and Zr_sv at 400 eV": 5.486, "Si_sv_GW and Zr_sv_GW at 900 eV": 5.656}, "error_in_%": {"Si and Zr_sv at 400 eV": -2.5, "Si_sv_GW and Zr_sv_GW at 900 eV": 0.5}}, {"distance_Å": 1.8, "all_electrons_eV": -0.074, "VASP_eV": {"Si and Zr_sv at 400 eV": -0.041, "Si_sv_GW and Zr_sv_GW at 900 eV": -0.058}}, {"distance_Å": 2.0, "all_electrons_eV": -2.686, "VASP_eV": {"Si and Zr_sv at 400 eV": -2.645, "Si_sv_GW and Zr_sv_GW at 900 eV": -2.668}}]}, "run_times": ["a free atom's levels in PySCF, in r²SCAN and then Hartree–Fock, to choose its frozen core, 2 runs (1 atoms): 2 to 7 s each on 16 vCPUs (AMD EPYC).", "all-electron runs of a free atom in PySCF: a search of its configurations in r²SCAN, and then LDA, PBE0, ωB97M-V, Hartree–Fock, MP2 and CCSD(T), 2 runs (1 atoms): 12 to 186 s each on 16 vCPUs (AMD EPYC, Intel Xeon).", "all-electron runs of the pair at each distance in PySCF: a search of its configurations in r²SCAN, and then LDA, PBE0, ωB97M-V, Hartree–Fock, MP2 and CCSD(T) (2 atoms): 4,464 s on 32 vCPUs (AMD EPYC).", "a search of the pair's configurations, in all-electron Hartree–Fock in PySCF (2 atoms): 2,020 s on 16 vCPUs (AMD EPYC).", "all-electron runs of a free atom in PySCF, from each high-spin filling of its s and d orbitals: r²SCAN, LDA, PBE0, ωB97M-V, Hartree–Fock, MP2 and CCSD(T) (1 atoms): 259 s on 16 vCPUs (AMD EPYC).", "all-electron r²SCAN single points without spin in PySCF, of the pair and its atoms (2 atoms): 128 s on 16 vCPUs (AMD EPYC)."]}